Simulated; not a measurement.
{"formula": "Cu2HgSiSe3S", "space_group": "Cm", "property": "point defect", "of": {"defect": "N on Se's site", "site": ["Se", "4b", 0.1289, 0.2204, 0.7511]}, "method": {"name": "HSE06 supercell at one k-point, with the atoms held where r²SCAN left them after a search in PBEsol, and corrected for its size", "program": "VASP 6.6.1, with our DFT code for the band gap and the permittivities, our DFT code for the step to the valence-band top, and pydefect 0.10.1 for the correction", "known_error": "Only two deep acceptors' levels were checked, which were 0.06 and 0.13 eV deeper than measured. Any check of this hybrid's levels against measurement, here or in the notes, used r²SCAN's step from the supercell's highest filled level to the valence-band top. None was repeated with the hybrid's own step, which is used here. That step is calculated in our DFT code, and is taken to be the same in VASP."}, "notes": ["Charges from +1 to −1 were calculated, in a supercell of 48 atoms whose images lie 10.5 Å apart. There, at one mean-value k-point, away from Γ, VASP relaxed eight defect structures with PBEsol, and then, with r²SCAN, the best at each charge that the defect held. A relaxation stops, often at its first step in the second functional, once it is predicted to gain under 4 meV more in the first or 8 meV in the second, and that gain is counted. One that runs out of steps may have up to 50 meV left. The size correction (after Kumagai and Oba) uses a static permittivity of 11.7 to 16.2 by axis, from our DFT code's perturbation theory with r²SCAN. That functional gives this crystal a direct gap of only 0.37 eV, so the permittivity is a rough one, from a coarse k-mesh that avoids the points of high symmetry. Of two sites it is on the one that is lowest at a charge of −1, by 0.05 eV in PBEsol. Its other charges were started only there, and on another site its levels may differ.", "Only the nearest neighbours are listed, so longer bonds may be left out.", "The remaining notes are on the crystal's structure and ground state.", "r²SCAN puts Cu's and Ag's filled d levels too high, so such a compound's gap is typically 0.6 to 1.1 eV too narrow, and can close."], "caution": "Some of these results are doubtful; see the notes after them.", "values": {"host_band_gap_eV": 1.08, "stable_charges": [0, -1], "transition_levels": [{"charges": "0/-1", "above_valence_band_eV": null, "below_conduction_band_eV": null}]}, "structure": {"cell": {"a": 8.026, "b": 8.051, "c": 6.669, "beta": 126.51}, "sites": [["Cu", "4b", 0, 0.2351, 0], ["Hg", "2a", 0.501, 0, 0.4883], ["Si", "2a", 1.0006, 0, 0.4774], ["Se", "2a", 0.6435, 0, 0.2122], ["Se", "4b", 0.1289, 0.2204, 0.7511], ["S", "2a", 0.0912, 0, 0.2314]], "relaxed_in": "r²SCAN", "starting_structure": "a calculated one from the Open Quantum Materials Database"}, "ground_state": {"method": "r²SCAN", "program": "our DFT code", "energy_above_hull_meV_per_atom": 11, "magnetic_order": "none"}, "notes_on_the_results": {"notes": ["VASP then ran HSE06 on three of the defect's structures and on the perfect cell, with the atoms held. Those are the states that were stable in r²SCAN or might become so, and the hybrid hasn't tested any other charge. The valence-band top is the perfect cell's highest level, moved by HSE06's own step from its k-point to the true top, and the gap of 1.1 eV is HSE06's by our DFT code. These values leave out spin–orbit coupling, which narrows the ground state's gap by 0.02 eV. The step from the perfect cell's highest filled level to the valence-band top is 0.28 eV, by two HSE06 runs in our DFT code on r²SCAN's structures: the perfect supercell at its one k-point, and the crystal's own cell on a k-mesh. Having only one k-point shifts that level, usually downwards through the exact exchange, and counting the step from it cancels that error.", "A carrier that is widely spread in r²SCAN isn't shown to be localised in the hybrid. In so small a cell its exchange with itself and the size correction then make its level too deep, so that isn't settled. In our tests such acceptors came out 0.15 to 0.35 eV deeper than measured.", "As the Fermi level rises through the gap, the defect's charge goes from 0 to −1. (0/−1) isn't settled, and came out 0.07 eV above the valence-band top and 1.01 eV below the conduction-band bottom. No positive state was found to be stable in the gap (though the crossing (+1/0) lies only 0.30 eV inside the valence band).", "At a charge of −1, it has 1 Si at 1.69 Å, 2 Cu at 1.98 Å and 1 Hg at 2.26 Å, where Se had 1 Si at 2.30 Å, 2 Cu at 2.42 Å and 1 Hg at 2.66 Å, and lies 0.3 Å off the site. At a charge of 0, with one unpaired electron and 54% of the atoms' spin on two Cu and one N, it has 1 Si at 1.70 Å, 2 Cu at 1.98 Å and 1 Hg at 2.28 Å, where Se had 1 Si at 2.30 Å, 2 Cu at 2.42 Å and 1 Hg at 2.66 Å, and lies 0.3 Å off the site.", "At a charge of +1 at least one starting structure didn't settle, or rearranged the whole cell, and is left out."]}, "run_times": {"this_property": ["Our DFT code, r²SCAN single point (8 atoms, 60 k-points): 10 s on 4 vCPUs (AMD EPYC).", "Our DFT code, HSE06 single point with band energies (8 atoms, 100 k-points, bands at 3 k-points): 93 s on 16 vCPUs (AMD EPYC).", "Our DFT code, r²SCAN single point with band energies (8 atoms, 5×5×5 k-mesh, bands at 4 k-points): 16 s on 4 vCPUs (AMD EPYC).", "Our DFT code, r²SCAN DFPT permittivity and Born charges with their ground state (8 atoms, 60 k-points): 2.7 min on 16 vCPUs (AMD EPYC).", "Our DFT code, r²SCAN DFPT Γ-point phonons with their ground state (8 atoms, 60 k-points): 16 min on 16 vCPUs (AMD EPYC).", "pydefect, finite-size charge corrections, 10 runs: 2 to 3 s each on 4 vCPUs, summing to 24 s.", "Our DFT code, HSE06 single point of the perfect supercell for the step to the valence-band top (48 atoms, 1 k-point): 46 s on 16 vCPUs (Intel Xeon).", "Our DFT code, HSE06 single point with band edges for the step to the valence-band top (8 atoms, 125 k-points): 32 s on 16 vCPUs (Intel Xeon).", "Its runs, timed or not, include those on the perfect crystal, and the semilocal search for the defect's structures."]}}